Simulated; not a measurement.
{"material": "amorphous SiO₂/largely crystalline HfO₂ with an oxide layer of 75% Y and 25% Tl", "family": "dipole layers between amorphous silica and largely crystalline hafnia", "design": {"dopant": "Tl", "codopant": "Y", "share": 75}, "added_cations_1e14_per_cm2": {"Tl": 1.81, "Y": 5.44}, "method": "Learned potentials made this structure. NEP89 quenched the two films, and PET-MAD relaxed them, and then, with every mass set to 25 u, melted the middle of the stack at 5000 K, held it at 3200 K for 4.5 ps, cooled it to 1400 K in 9 ps and then to 100 K, and relaxed it. r²SCAN at 500 eV (PAW, Γ point, dipole correction) then relaxed it for up to 12 steps, towards 0.12 eV/Å. Atoms tagged 0 stayed where the potentials put them, and those tagged 2 moved as one body. The undoped stacks' and crystalline oxides' values were calculated beforehand in the DFT code, with the same PAW files. A threshold shift is the vacuum step of a blank, which is the same stack with a layer of HfO₂, less this stack's.", "check_against_measurements": "This method missed its check: for six elements, differences between mean shifts were 0.32 V off, where 0.25 was allowed and predicting no change gives 0.44. That supports a large change's direction, and not its size. The other quantities are unchecked. No measured shift was compared for Tl. Measured with Y alone, in other stacks: −0.14 V for 0.1 nm of its oxide, and −0.22 V for 0.7 nm (Zheng et al., IEEE Transactions on Electron Devices, 2022).", "limits": "There is no silicon channel, gate metal or fixed charge, and the layer was put at the interface by hand. The potentials have no explicit long-range electrostatics. PET-MAD's energies favour large dipoles more than r²SCAN's do, so it probably exaggerates differences between layers. The slab's free faces can set its gap. The melt's height is fixed by an assumed volume for each oxide, which the added thickness mostly repeats.", "note": "This is one small glass. Its step scatters from glass to glass by 0.6 to 1.2 V, depending on the layer, so only the mean of many is a prediction. A state's shares are as the DFT code divides it among the atoms, and another division would give other shares.", "zero_of_the_shifts": "The blank only adds HfO₂ to HfO₂, which should shift nothing, yet its vacuum step lies 0.26 ± 0.05 V from that of the stack with no layer, for an unknown cause. So the zero of these shifts is unsure by about that much, and those from the blank were mostly more negative than the measured ones.", "threshold_shift_of_all_cells_V": {"mean": -0.614, "standard_error": 0.071, "cells": 126, "mean_from_the_stack_with_no_layer": -0.345}, "r2SCAN": {"vacuum_step_hafnia_less_silica_eV": -1.241, "slab_gap_eV": 4.129, "highest_filled_state_shares": {"O": 0.91, "Si": 0.0, "Hf": 0.04, "Tl": 0.04, "Y": 0.02}, "lowest_empty_state_shares": {"O": 0.52, "Si": 0.42, "Hf": 0.0, "Tl": 0.05, "Y": 0.01}, "threshold_shift_V": 0.139, "largest_force_left_eV_per_angstrom": 0.075, "dopants": {"Tl": {"effective_coordination_number": 4.07, "oxygen_bond_angstrom": 2.797, "share_of_its_oxygens_on_Si": 0.8, "share_of_its_oxygens_on_Hf": 0.2}, "Y": {"effective_coordination_number": 5.11, "oxygen_bond_angstrom": 2.258, "share_of_its_oxygens_on_Si": 0.5, "share_of_its_oxygens_on_Hf": 0.45}}, "Si_O_Si_bridges": 43, "oxygens_on_one_Si": 10, "O_O_bonds": 0}, "structure_from_the_learned_potentials": {"cell_angstrom": [10.5, 10.5, 29.0], "elements": "O Si O Si O O Si Si O Si O Si O O O O Si O O O O Si Si O O O Si O O O O O Si O O O O Si O O O O Si O O Si Si Si O O O Si O O Si O O O O O O Si Si O O O O O Si Si Si Si O O O O O Hf O Hf O Hf O O O O Hf O O O Hf O O O Hf Hf O O O O O Hf O O O Hf O O O O O Hf Hf Hf Hf Hf Hf O O Hf O O O O Hf Hf O Hf O O Hf O Hf O O O O Hf Hf Hf O O O O O O Tl Y O O Y O Y Y Y O Tl O O O O Y", "tags": "110001111000001110101000011001101010100010010100000011001001111111111100121211121111221212211211111221221222122112122122212212122222111122121211111111111111111111", "positions_angstrom": [[3.898, 0.925, 14.098], [9.825, 5.923, 14.172], [5.775, 4.204, 5.55], [0.482, 7.724, 6.193], [7.397, 4.171, 7.56], [2.899, 3.67, 9.969], [5.579, 1.199, 10.471], [4.17, 2.209, 13.136], [5.767, 6.511, 13.96], [7.151, 4.893, 6.113], [1.87, 5.605, 8.429], [2.647, 4.184, 8.439], [4.549, 8.046, 6.451], [10.038, 4.964, 7.425], [6.579, 2.201, 9.577], [3.625, 7.169, 12.693], [6.296, 7.262, 9.771], [0.224, 9.252, 5.649], [7.896, 7.469, 9.429], [6.677, 8.81, 7.564], [4.842, 2.05, 11.655], [1.114, 0.074, 6.102], [10.056, 5.0, 5.794], [2.691, 8.866, 8.354], [0.391, 0.531, 7.47], [1.517, 4.999, 11.729], [2.066, 3.542, 11.363], [0.072, 7.45, 7.769], [1.223, 1.496, 5.32], [10.223, 5.838, 9.946], [0.065, 0.298, 12.211], [8.544, 4.627, 5.289], [3.038, 9.904, 9.66], [0.797, 4.043, 5.313], [0.848, 2.542, 11.147], [3.434, 2.932, 5.604], [6.168, 8.944, 9.887], [5.918, 7.465, 7.082], [4.088, 4.281, 7.704], [10.306, 6.548, 5.311], [6.746, 0.76, 13.922], [8.363, 1.619, 7.655], [0.286, 5.98, 8.449], [0.711, 5.296, 14.711], [2.669, 10.062, 6.155], [5.28, 7.335, 12.663], [9.507, 0.617, 8.277], [7.537, 9.067, 8.91], [5.611, 6.534, 8.374], [2.092, 7.518, 6.141], [8.942, 9.605, 8.382], [4.738, 3.371, 6.507], [9.679, 5.878, 12.531], [9.768, 1.111, 9.78], [7.131, 2.637, 8.044], [1.788, 3.089, 7.567], [1.089, 7.479, 11.494], [5.706, 2.26, 7.278], [6.842, 6.506, 6.145], [6.651, 0.337, 11.35], [4.377, 0.409, 9.633], [0.49, 0.976, 10.856], [6.813, 10.07, 12.813], [5.81, 6.722, 11.223], [2.85, 3.115, 12.74], [3.224, 8.923, 10.937], [5.065, 3.171, 14.109], [1.746, 0.315, 10.014], [2.413, 8.17, 12.122], [0.341, 6.05, 11.419], [1.808, 2.898, 5.929], [3.081, 8.616, 6.789], [0.33, 0.378, 18.041], [2.117, 9.065, 23.707], [0.225, 3.089, 18.001], [5.617, 9.063, 23.703], [3.852, 5.196, 18.276], [0.305, 6.97, 19.554], [7.556, 5.614, 17.992], [3.868, 2.666, 23.269], [4.738, 2.412, 17.599], [4.043, 1.555, 19.482], [0.38, 5.656, 17.945], [2.315, 7.92, 19.287], [3.87, 4.135, 21.878], [7.369, 4.134, 21.887], [5.719, 4.154, 18.23], [2.126, 6.622, 23.651], [5.673, 4.935, 16.309], [0.367, 4.138, 21.89], [7.366, 2.661, 23.274], [9.174, 5.552, 20.031], [5.732, 0.212, 19.98], [9.116, 6.621, 23.658], [3.857, 6.628, 19.647], [0.354, 1.637, 19.591], [5.413, 7.926, 19.264], [7.368, 8.222, 17.65], [0.266, 8.267, 17.91], [2.121, 3.814, 23.699], [7.371, 1.409, 21.688], [5.769, 9.591, 18.112], [3.875, 6.664, 21.693], [0.359, 1.412, 21.692], [9.125, 2.856, 19.96], [5.62, 5.253, 22.175], [0.365, 9.384, 21.893], [7.37, 6.662, 21.696], [9.955, 7.47, 14.706], [3.866, 9.383, 21.886], [9.115, 3.813, 23.707], [9.124, 4.219, 18.494], [1.985, 4.252, 18.176], [3.868, 7.915, 23.28], [1.928, 9.642, 18.22], [0.367, 7.917, 23.287], [9.117, 5.254, 22.183], [1.999, 0.262, 20.063], [5.618, 1.37, 23.639], [7.367, 7.914, 23.283], [3.866, 1.409, 21.687], [9.11, 0.324, 19.957], [7.369, 9.381, 21.889], [5.618, 6.619, 23.653], [9.102, 9.611, 17.85], [0.366, 2.666, 23.277], [5.66, 2.791, 19.884], [5.618, 10.497, 22.17], [0.369, 6.664, 21.701], [9.115, 9.065, 23.711], [2.116, 0.001, 22.176], [5.614, 3.812, 23.7], [7.363, 6.974, 19.482], [2.486, 4.038, 16.298], [7.343, 0.371, 17.95], [9.04, 8.059, 19.672], [2.115, 1.374, 23.644], [9.115, 0.001, 22.177], [7.416, 1.646, 19.593], [2.12, 5.254, 22.177], [7.513, 3.069, 17.997], [9.113, 1.371, 23.65], [3.837, 10.398, 18.267], [5.733, 5.503, 20.002], [2.07, 9.286, 16.276], [9.285, 9.89, 15.975], [0.706, 2.819, 15.111], [5.568, 1.435, 15.634], [3.267, 7.015, 15.581], [5.515, 8.954, 12.952], [9.998, 9.558, 13.914], [2.003, 5.502, 20.049], [7.088, 6.492, 15.852], [3.644, 9.109, 14.834], [1.178, 7.092, 16.125], [2.325, 2.684, 19.395], [7.53, 3.191, 12.845], [1.91, 8.986, 13.408], [5.306, 9.801, 16.167], [8.129, 9.196, 12.946], [8.516, 5.261, 14.858], [3.957, 5.076, 14.987]]}, "structure_after_r2SCAN": {"cell_angstrom": [10.5, 10.5, 29.0], "elements": "O Si O Si O O Si Si O Si O Si O O O O Si O O O O Si Si O O O Si O O O O O Si O O O O Si O O O O Si O O Si Si Si O O O Si O O Si O O O O O O Si Si O O O O O Si Si Si Si O O O O O Hf O Hf O Hf O O O O Hf O O O Hf O O O Hf Hf O O O O O Hf O O O Hf O O O O O Hf Hf Hf Hf Hf Hf O O Hf O O O O Hf Hf O Hf O O Hf O Hf O O O O Hf Hf Hf O O O O O O Tl Y O O Y O Y Y Y O Tl O O O O Y", "tags": "110001111000001110101000011001101010100010010100000011001001111111111100121211121111221212211211111221221222122112122122212212122222111122121211111111111111111111", "positions_angstrom": [[4.107, 1.034, 13.988], [9.964, 5.937, 14.091], [5.775, 4.204, 5.55], [0.482, 7.724, 6.193], [7.397, 4.171, 7.56], [2.931, 3.668, 9.949], [5.629, 1.225, 10.339], [4.328, 2.305, 13.015], [6.008, 6.702, 13.796], [7.151, 4.893, 6.113], [1.87, 5.605, 8.429], [2.647, 4.184, 8.439], [4.549, 8.046, 6.451], [10.038, 4.964, 7.425], [6.589, 2.329, 9.557], [3.785, 7.217, 12.514], [6.374, 7.202, 9.715], [0.224, 9.252, 5.649], [7.95, 7.448, 9.348], [6.677, 8.81, 7.564], [4.875, 2.003, 11.527], [1.114, 0.074, 6.102], [10.056, 5.0, 5.794], [2.691, 8.866, 8.354], [0.391, 0.531, 7.47], [1.538, 5.0, 11.703], [2.117, 3.561, 11.345], [0.072, 7.45, 7.769], [1.223, 1.496, 5.32], [10.204, 5.786, 9.925], [0.381, 0.157, 12.032], [8.544, 4.627, 5.289], [3.089, 9.965, 9.595], [0.797, 4.043, 5.313], [0.896, 2.553, 11.173], [3.434, 2.932, 5.604], [6.178, 8.858, 9.892], [5.918, 7.465, 7.082], [4.088, 4.281, 7.704], [10.306, 6.548, 5.311], [6.983, 0.808, 13.62], [8.363, 1.619, 7.655], [0.286, 5.98, 8.449], [0.969, 5.592, 14.492], [2.669, 10.062, 6.155], [5.435, 7.418, 12.486], [9.507, 0.617, 8.277], [7.537, 9.067, 8.91], [5.611, 6.534, 8.374], [2.092, 7.518, 6.141], [8.942, 9.605, 8.382], [4.738, 3.371, 6.507], [9.744, 6.006, 12.458], [9.82, 1.132, 9.764], [7.131, 2.637, 8.044], [1.788, 3.089, 7.567], [1.221, 7.456, 11.267], [5.706, 2.26, 7.278], [6.842, 6.506, 6.145], [6.798, 0.363, 11.065], [4.477, 0.39, 9.489], [0.627, 1.006, 10.733], [6.962, 10.118, 12.529], [5.942, 6.612, 11.15], [2.987, 3.187, 12.671], [3.168, 9.139, 10.996], [5.313, 3.282, 13.868], [1.873, 0.507, 9.794], [2.462, 8.132, 12.051], [0.401, 6.068, 11.345], [1.808, 2.898, 5.929], [3.081, 8.616, 6.789], [0.705, 0.639, 17.664], [2.506, 9.321, 23.287], [0.59, 3.342, 17.578], [6.007, 9.318, 23.283], [4.218, 5.42, 17.848], [0.705, 7.198, 19.149], [7.933, 5.864, 17.622], [4.258, 2.921, 22.849], [5.112, 2.639, 17.241], [4.404, 1.804, 19.083], [0.763, 5.924, 17.52], [2.705, 8.172, 18.917], [4.26, 4.391, 21.458], [7.759, 4.389, 21.467], [6.098, 4.394, 17.869], [2.516, 6.878, 23.232], [6.07, 5.131, 15.979], [0.756, 4.394, 21.471], [7.756, 2.916, 22.854], [9.566, 5.792, 19.614], [6.116, 0.455, 19.585], [9.506, 6.877, 23.239], [4.222, 6.853, 19.229], [0.745, 1.923, 19.172], [5.782, 8.148, 18.903], [7.757, 8.466, 17.336], [0.648, 8.542, 17.562], [2.51, 4.069, 23.279], [7.761, 1.664, 21.268], [6.137, 9.797, 17.777], [4.265, 6.919, 21.273], [0.749, 1.668, 21.273], [9.504, 3.105, 19.535], [6.01, 5.508, 21.755], [0.754, 9.639, 21.474], [7.76, 6.917, 21.277], [9.708, 7.455, 14.691], [4.255, 9.639, 21.467], [9.505, 4.068, 23.287], [9.49, 4.467, 18.063], [2.341, 4.504, 17.74], [4.258, 8.17, 22.86], [2.306, 9.899, 17.874], [0.756, 8.172, 22.867], [9.507, 5.509, 21.763], [2.4, 0.548, 19.66], [6.008, 1.625, 23.219], [7.757, 8.169, 22.863], [4.256, 1.664, 21.268], [9.465, 0.562, 19.526], [7.759, 9.636, 21.469], [6.008, 6.875, 23.233], [9.468, 9.853, 17.564], [0.755, 2.921, 22.857], [6.035, 3.029, 19.512], [6.008, 10.753, 21.75], [0.759, 6.92, 21.282], [9.505, 9.32, 23.291], [2.505, 0.256, 21.756], [6.004, 4.067, 23.28], [7.755, 7.214, 19.11], [2.845, 4.072, 15.915], [7.669, 0.627, 17.519], [9.433, 8.304, 19.297], [2.505, 1.629, 23.224], [9.505, 0.256, 21.757], [7.782, 1.9, 19.176], [2.51, 5.51, 21.757], [7.877, 3.311, 17.604], [9.503, 1.626, 23.23], [4.225, 10.648, 17.881], [6.104, 5.74, 19.595], [2.425, 9.605, 15.947], [9.65, 10.072, 15.658], [1.008, 2.874, 14.863], [5.92, 1.566, 15.389], [3.543, 7.198, 15.432], [5.628, 9.054, 12.691], [10.038, 9.52, 13.64], [2.385, 5.749, 19.636], [7.51, 6.712, 15.54], [3.972, 9.265, 14.587], [1.435, 7.492, 15.68], [2.689, 2.95, 18.978], [7.689, 3.508, 12.605], [1.877, 8.658, 13.467], [5.661, 9.896, 15.833], [8.226, 9.167, 12.587], [8.769, 5.067, 14.739], [4.29, 5.271, 14.808]]}, "run_times": ["melt and quench of 2 cells with the learned potential PET-MAD, 64 runs (162 atoms): 1,993 to 5,493 s each on 4 vCPUs (AMD EPYC, Intel Xeon).", "r²SCAN relaxation, 126 runs (162 atoms): 98 to 1,571 s each on 16 vCPUs (AMD EPYC, Intel Xeon).", "HSE06 single point, 3 runs (162 atoms): 834 to 1,563 s each on 16 vCPUs (Intel Xeon)."]}